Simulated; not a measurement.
{"formula": "K2CuVS4", "space_group": "Fddd", "property": "Seebeck coefficient against doping and temperature", "of": {"carriers": "electrons"}, "method": {"name": "Boltzmann equation at a constant relaxation time, on HSE06's bands with spin–orbit coupling, as our own script fitted them to its levels and r²SCAN's", "program": "The DFT code and BoltzTraP2 26.3.1", "known_error": "In our only tests with gaps over 1 eV in r²SCAN, on three oxides and TiCoSb, whose gaps reach 2.2 eV, it fell short of all 14 measured coefficients, typically by a third. Our checks add no k-points between the lines that a note describes, so a value can occasionally be off by several times what they show, above all where many bands cross near an edge, as in a supercell."}, "notes": ["Each mass is that of one parabolic band with as many electrons and the same conductivity or Seebeck coefficient.", "The values without an axis are for grains of all orientations side by side.", "While one sign of carrier conducts, the coefficient depends on how the relaxation time changes with energy, and not on its length. The second set of values has scattering in proportion to the density of states, which in doped crystals missed measurements by more, nearly always falling short, and sometimes had the wrong sign.", "Doping only moves the Fermi level in the static crystal's bands, which is crude at 10²¹ per cm³. Phonon drag and polarons are left out, and whether the crystal can be so doped or so heated isn't calculated.", "The remaining notes are on the crystal's structure and ground state.", "r²SCAN+rVV10 puts Cu's and Ag's filled d levels too high, so such a compound's gap is typically 0.6 to 1.1 eV too narrow, and can close."], "caution": "Some of these results are doubtful; see the notes after them.", "values": {"net_doping_per_cm3": [1e+18, 1e+19, 1e+20, 1e+21], "seebeck_coefficient_microvolt_per_K": {"300 K": [-682, -484, -288, -101], "600 K": [-745, -546, -348, -151], "900 K": [-781, -583, -384, -188]}, "seebeck_coefficient_with_scattering_by_density_of_states_microvolt_per_K": {"300 K": [-642, -445, -255, -93], "600 K": [-716, -517, -320, -120], "900 K": [-748, -549, -351, -151]}, "seebeck_coefficient_by_axis_microvolt_per_K": {"a": {"300 K": [-688, -490, -294, -103], "600 K": [-749, -551, -352, -155], "900 K": [-784, -586, -387, -190]}, "b": {"300 K": [-687, -488, -293, -101], "600 K": [-738, -539, -340, -138], "900 K": [-767, -569, -370, -170]}, "c": {"300 K": [-620, -422, -227, null], "600 K": [null, null, null, null], "900 K": [null, null, null, null]}}, "conductivity_over_relaxation_time_1e18_per_ohm_m_s": {"300 K": [0.01, 0.1, 1.0, 9.4], "600 K": [0.0086, 0.086, 0.85, 7.7], "900 K": [0.0067, 0.067, 0.66, 6.0]}, "conductivity_over_relaxation_time_by_axis_1e18_per_ohm_m_s": {"a": {"300 K": [0.017, 0.17, 1.7, 17], "600 K": [0.015, 0.15, 1.5, 14], "900 K": [0.012, 0.12, 1.2, 11]}, "b": {"300 K": [0.011, 0.11, 1.1, 10], "600 K": [0.0091, 0.091, 0.9, 8.1], "900 K": [0.0068, 0.068, 0.67, 5.9]}, "c": {"300 K": [0.0025, 0.025, 0.23, null], "600 K": [null, null, null, null], "900 K": [null, null, null, null]}}, "fermi_level_above_the_conduction_band_bottom_eV": {"300 K": [-0.14, -0.08, -0.02, 0.07], "600 K": [-0.34, -0.22, -0.1, 0.04], "900 K": [-0.56, -0.38, -0.2, 0.0]}, "conductivity_mass_in_electron_masses": {"300 K": [2.7, 2.7, 2.8, 3.0], "600 K": [3.3, 3.3, 3.3, 3.7], "900 K": [4.2, 4.2, 4.3, 4.7]}, "seebeck_mass_in_electron_masses": {"300 K": [4.3, 4.3, 4.3, 3.6], "600 K": [3.5, 3.5, 3.5, 3.1], "900 K": [3.1, 3.1, 3.1, 2.9]}, "highest_power_factor_over_relaxation_time_1e10_W_per_m_K2_s": {"300 K": 12, "600 K": 18, "900 K": 21}, "doping_at_that_power_factor_per_cm3": {"300 K": 4e+20, "600 K": 7e+20, "900 K": 1e+21}, "seebeck_coefficient_at_that_power_factor_microvolt_per_K": {"300 K": -166, "600 K": -184, "900 K": -188}, "gap_of_these_bands_eV": 2.29}, "structure": {"origin_choice": 2, "cell": {"a": 5.378, "b": 12.738, "c": 22.366}, "sites": [["K", "16g", 0.125, 0.125, 0.4454], ["Cu", "8a", 0.125, 0.125, 0.125], ["V", "8b", 0.125, 0.125, 0.625], ["S", "32h", 0.1068, 0.2762, 0.9306]], "relaxed_in": "r²SCAN+rVV10", "starting_structure": "a calculated one from the Materials Project"}, "ground_state": {"method": "r²SCAN+rVV10", "program": "dft", "energy_above_hull_meV_per_atom": 0, "magnetic_order": "none"}, "notes_on_the_results": {"notes": ["The bands are r²SCAN's, corrected by a fit to HSE06's own levels at 48 k-points. Near the edges the fit misses a point that is left out of it by about 12 meV, on average.", "The bands have a gap of 2.29 eV, against a gap of 1.44 eV in r²SCAN with spin–orbit coupling.", "Within 0.3 eV of their bottom, the conduction bands have minima at the zone-boundary point k = (0, 0, 1) (one valley, shared by 2 bands), at Γ (one valley, 0.17 eV higher), at the zone-boundary point k = (0, 0, 1) (one valley, 0.26 eV higher) and at the zone-boundary point k = (0, 1, 0) (one valley, 0.28 eV higher). Here k is in the reciprocal axes of the conventional cell. Valleys with a barrier of under 15 meV between them count as one. Where two bands cross, the interpolation can make the crossing look like a valley.", "The sums count the calculated bands' states within 1.2 eV of the band edges, with BoltzTraP2's limit on the Fermi function's argument (fd._FD_XMAX) set to 60. For the second set, our script finds the mean squared velocity at each energy in bins of 0.005 meV, on up to eight randomly shifted k-meshes.", "BoltzTraP2 interpolated the bands from 257 k-points that symmetry leaves distinct, and misses further points near the edges by about 4 meV. The crystal's lattice planes lie up to 11.2 Å apart, so each k-point near a band edge was put on a line of 16 across the zone, at right angles to those planes. As a check, the sums were repeated with lines of half as many, and with a Fourier series that is smoother from one line to the next, each time with other random shifts. That changes the given tables of Seebeck coefficients and conductivities by 4% or less, with a coefficient's size taken as at least 86 μV/K and at most 500. Any that it changes by over 5%, or doesn't give, is null, as is an axis's coefficient wherever its conductivity is. So is any mass or power factor that rests on one, or itself changes by over 10%, or whose best doping isn't settled.", "The highest power factor is sought among the dopings of 10¹⁷ to 10²¹ per cm³ that give the coefficient the carriers' own sign, and leave the Fermi level within 0.5 eV of the gap. At 900 K it is still rising at one of those limits."]}, "run_times": {"this_property": ["r²SCAN single point (16 atoms, 30 k-points): 10 s on 4 vCPUs (AMD EPYC).", "r²SCAN single point (16 atoms, 160 k-points): 11 s on 16 vCPUs (AMD EPYC).", "r²SCAN single point with band energies (16 atoms, 30 k-points, bands at 43 k-points): 10 s on 16 vCPUs (AMD EPYC).", "r²SCAN single point with band energies, 2 runs (16 atoms, 30 k-points): 21 s (bands at 28 k-points) and 23 s (bands at 30 k-points) on 4 vCPUs (AMD EPYC).", "r²SCAN+SOC single point with band energies, 4 runs (16 atoms, 30 k-points): from 11 s (bands at 4 k-points) to 51 s (bands at 94 k-points) on 16 vCPUs, summing to 1.7 min.", "Gaussian-process model of a hybrid's correction to the bands, 4 runs: 1 to 3 s each on 4 vCPUs (Intel Xeon), summing to 8 s.", "HSE06+SOC single point with band energies, 3 runs (16 atoms, 12 k-points, light settings): from 64 s (bands at 12 k-points) to 1.8 min (bands at 18 k-points) on 32 vCPUs (AMD EPYC), summing to 4.3 min.", "r²SCAN+SOC single point with band energies, 2 runs (16 atoms, 30 k-points, bands at 86 k-points): 54 to 56 s each on 16 vCPUs (Intel Xeon).", "BoltzTraP2, band interpolation and Boltzmann transport, 3 runs (16 atoms, 16 bands): from 10 s (136 irreducible k-points) to 14 s (257 irreducible k-points) on 4 vCPUs (Intel Xeon), summing to 37 s.", "BoltzTraP2, band interpolation and search for valleys (16 atoms, 16 bands, 91 irreducible k-points): 2 s on 4 vCPUs (Intel Xeon).", "Together these used 3.4 vCPU-hours."]}}